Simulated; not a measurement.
{"formula": "Rb3GaS3", "space_group": "C2/m", "property": "electric field gradients and quadrupole couplings", "method": {"name": "r²SCAN+rVV10", "program": "dft", "known_error": "In our tests on 74 crystals, 83 quadrupole couplings of various elements lay typically 10% from the measured ones, and within 25% four times in five, though small ones can be far off."}, "notes": ["The gradients are for atoms at rest. Vzz is the tensor's principal value of largest size. A coupling is the size of eQVzz/h, for the isotope's tabulated quadrupole moment Q (Stone, IAEA, INDC(NDS)-0833, 2021). A site's number counts its element's sites in the structure's order.", "The remaining notes are on the crystal's structure and ground state.", "The gap in r²SCAN+rVV10 is typically 20 to 30% too narrow, by our tests."], "caution": "Some of these results are doubtful; see the notes after them.", "structure": {"cell": {"a": 8.773, "b": 13.055, "c": 7.757, "beta": 103.11}, "sites": [["Rb", "4g", 0, 0.1774, 0], ["Rb", "4h", 0, 0.2527, 0.5], ["Rb", "4i", 0.3879, 0, 0.1501], ["Ga", "4i", 0.1657, 0, 0.6503], ["S", "4i", 0.1008, 0, 0.3386], ["S", "8j", 0.2105, 0.3582, 0.2264]], "relaxed_in": "r²SCAN+rVV10", "starting_structure": "a calculated one, made by putting other elements into a structure from the Materials Project or the Crystallography Open Database and relaxing it with the learned potential PET-OMat"}, "values": {"sites": {"Rb1": {"Vzz_1e21_V_per_m2": -1.97, "asymmetry": 0.04, "isotope": "87Rb", "quadrupole_coupling_size_MHz": 6.37, "highest_NQR_line_MHz": 3.19}, "Rb2": {"Vzz_1e21_V_per_m2": -3.93, "asymmetry": 0.85, "isotope": "87Rb", "quadrupole_coupling_size_MHz": 12.7, "highest_NQR_line_MHz": 7.07}, "Rb3": {"Vzz_1e21_V_per_m2": -3.34, "asymmetry": 0.17, "isotope": "87Rb", "quadrupole_coupling_size_MHz": 10.8, "highest_NQR_line_MHz": 5.42}, "Ga": {"Vzz_1e21_V_per_m2": 6.33, "asymmetry": 0.61, "Vzz_axis": "at 90° to its shortest bond (to S)", "isotope": "69Ga", "quadrupole_coupling_size_MHz": 26.2, "highest_NQR_line_MHz": 13.9}, "S1": {"Vzz_1e21_V_per_m2": -8.23, "asymmetry": 0.79, "isotope": "33S", "quadrupole_coupling_size_MHz": 13.8, "highest_NQR_line_MHz": 7.6}, "S2": {"Vzz_1e21_V_per_m2": 10.2, "asymmetry": 0.24, "isotope": "33S", "quadrupole_coupling_size_MHz": 17.2, "highest_NQR_line_MHz": 8.68}}}, "ground_state": {"method": "r²SCAN+rVV10", "program": "dft", "energy_above_hull_meV_per_atom": 0, "magnetic_order": "none"}, "notes_on_the_results": {"notes": ["By Löwdin's projections, Ga's p orbital along the axis of Vzz holds 0.58 electrons, and the two across it 0.61 each on average. These counts move charge from anions to cations, so they compare only between sites with like neighbours, and to about 0.03 electron. In our tests an imbalance of under 0.2 electron followed the gradient poorly.", "Where the asymmetry is near 1, Vzz's sign and axis say little."]}, "run_times": {"this_property": ["r²SCAN+rVV10 single point with electric field gradients (14 atoms, 96 k-points): 6 s on 16 vCPUs (AMD EPYC).", "r²SCAN+rVV10 single point (14 atoms, 96 k-points): 34 s on 16 vCPUs (Intel Xeon).", "Together these used 11 vCPU-minutes."]}}